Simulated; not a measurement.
{"formula": "Cd2ZnSe2S", "space_group": "Cmc2_1", "property": "point defect", "of": {"defect": "Li on Cd's site"}, "method": {"name": "r²SCAN+rVV10 supercell at one k-point, searched from several starting structures in PBEsol, corrected for its size, and set against HSE06's band edges", "program": "VASP 6.6.1, with our DFT code for the band edges and the permittivity, and pydefect 0.10.1 for the correction", "known_error": "Twenty-four acceptors' levels were 0.26 eV from measured ones on average, and mostly too deep, and localised holes were up to 0.8 eV too deep; formation energies were 0.5 eV off for Schottky and Frenkel pairs, nearly all in halides, and a like calculation of neutral oxygen vacancies was 0.8 eV off."}, "notes": ["Charges from +1 to −1 were calculated, in a supercell of 48 atoms whose images lie 9.8 Å apart. There, at one mean-value k-point, away from Γ, VASP relaxed ten defect structures with PBEsol, and then, with r²SCAN+rVV10, the best at each charge that the defect held. A relaxation stops, often at its first step in the second functional, once it is predicted to gain under 4 meV more in the first or 8 meV in the second, and that gain is counted. One that runs out of steps may have up to 50 meV left. The size correction (after Kumagai and Oba) uses a static permittivity of 9.2 to 9.8 by axis.", "Only the nearest neighbours are listed, so longer bonds may be left out.", "The remaining notes are on the crystal's structure and ground state.", "The gap in r²SCAN+rVV10 is typically 20 to 30% too narrow, by our tests."], "caution": "Some of these results are doubtful; see the notes after them.", "values": {"host_band_gap_eV": 2.03, "stable_charges": [0, -1], "further_charges_may_be_stable": true, "transition_levels": [{"charges": "0/-1", "above_valence_band_eV": 0.16, "below_conduction_band_eV": 1.86}], "formation_energy_with_fermi_level_at_valence_band_top_eV": {"0": 1.03, "-1": 1.19}, "formation_energy_with_fermi_level_in_mid_gap_eV": 0.18, "growth_for_these_energies": {"favours_the_defect": "most", "chemical_potentials_from_elements_at_0_K_eV": {"Li": -2.13, "Cd": -1.45}, "in_equilibrium_with": ["the phases into which the crystal would decompose, in its place", "elemental Se", "solid CdSe from the Materials Project", "solid Li₂Se from the Materials Project"]}, "unpaired_electrons": {"0": 1, "-1": 0}}, "structure": {"cell": {"a": 12.505, "b": 7.166, "c": 6.708}, "sites": [["Cd", "8b", 0.1588, 0.1754, 0], ["Zn", "4a", 0, 0.3515, 0.4833], ["Se", "8b", 0.1557, 0.1793, 0.6059], ["S", "4a", 0, 0.3563, 0.1348]], "relaxed_in": "r²SCAN+rVV10", "starting_structure": "a calculated one from the Alexandria database"}, "ground_state": {"method": "r²SCAN+rVV10", "program": "our DFT code", "energy_above_hull_meV_per_atom": 22, "magnetic_order": "none"}, "notes_on_the_results": {"notes": ["Aligned by the mean electrostatic potential, HSE06's valence-band top lies 0.32 eV below r²SCAN+rVV10's, and its conduction-band bottom 0.25 eV above r²SCAN+rVV10's, whose gap is 1.46 eV with the supercell's settings. Unless it is said below, a deep level stays put while those edges move, so its depth changes by that edge's shift.", "At the level (0/−1) the hole is localised on a single Se (one with 2 Cd, 1 Li and 1 Zn neighbours), though it is at the point of spreading. Its energy is taken from the orbital that it empties, in the distorted cell with that orbital filled, since r²SCAN would spread it out, and moves with the valence-band top from r²SCAN to HSE06. In our tests holes that spread this far over their neighbours came out 0.2 to 0.3 eV too deep in a cell of the usual size. So this acceptor may really be shallow. It isn't known whether the defect can turn positive, since no starting structure put a second hole into the first one's distortion.", "At a charge of −1, it has 1 S at 2.42 Å and 3 Se at 2.55 Å, where Cd had 1 S at 2.54 Å and 3 Se at 2.64 Å. At a charge of 0 the defect has the localised hole. 47% of its orbital is on one Se, with 6% on another Se nearby. The first Se's bond to Zn, of 2.42 Å, lengthens by 0.12 Å, its bond to Li, of 2.55 Å, lengthens by 0.33 Å, and its 2 bonds to Cd, of 2.61 Å, lengthen by 0.06 Å. The Se moves 0.22 Å relative to those neighbours.", "These energies put the crystal 22 meV per atom above its competing phases of other formulas, which is within the functional's error, so it is taken as level with them, which narrows the chemical potentials' range or fixes them.", "The following capture's numbers are only for information, and aren't settled, since the carrier is loosely trapped, and in GaN such a one's emission came out 0.8 eV too low. At a charge of 0 the defect can capture an electron from the conduction-band bottom, which frees 1.86 eV. The atoms then move, by 3.4 amu^½ Å in mass-weighted distance, and give 0.37 eV to phonons, so the emission peaks at 1.49 eV. Of that relaxation, 0.10 eV is the correction for the cell's size, mostly for the ions' polarisation beyond it. The motion and its forces are only those within the cell. By the forces that set off that motion, the phonons' mean energy is 24 meV, and so the Huang–Rhys factor is 16. That makes the band 0.22 eV wide at half its height in the cold, and 0.34 eV at 300 K. The two states' parabolas cross 1.5 eV up, which is the classical barrier to capture without light. Any error in HSE06's gap passes into these energies.", "With the Fermi level at the valence-band top, the formation energy is 2.08 eV at a charge of +1. By these runs that charge is never stable, and in a larger cell the defect may not keep it.", "With the Fermi level less than 0.83 eV below the conduction-band bottom its energy is below zero, so it would form until it had pushed the Fermi level back."]}, "run_times": {"this_property": ["Our DFT code, r²SCAN single point, 2 runs (12 atoms): 9 s (36 k-points) and 20 s (128 k-points) on 4 vCPUs (AMD EPYC).", "Our DFT code, r²SCAN single point with band energies, 3 runs (12 atoms, 36 k-points): from 10 s (bands at 4 k-points) to 27 s (bands at 57 k-points) on 4 vCPUs (AMD EPYC), summing to 47 s.", "Our DFT code, HSE06 single point (12 atoms, 36 k-points): 69 s on 16 vCPUs (AMD EPYC).", "Our DFT code, r²SCAN single point with band energies (12 atoms, 64 k-points, bands at 4 k-points): 20 s on 4 vCPUs (AMD EPYC).", "Our DFT code, r²SCAN DFPT Γ-point phonons, permittivity and Born charges with their ground state (12 atoms, 72 k-points, 6×6×6 k-mesh for the density and further k-points of its own for the field's response): 2.7 min on 16 vCPUs (AMD EPYC).", "pydefect, finite-size charge corrections, 15 runs: 2 to 3 s each on 4 vCPUs, summing to 32 s.", "Its runs, timed or not, include those on the perfect crystal, and any on an element, but not those behind its hull of competing phases."]}}